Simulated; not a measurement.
{"property": "capture of carriers at a defect's level", "host": "monoclinic HfO₂", "formula": "HfO2", "space_group": "P2_1/c", "defect": "F on a site of O next to a vacancy of Hf", "symbol": "F_O–v_Hf", "level": "(-2/-3)", "lies_on": "site 2 of O's 2 kinds (3 Hf at a mean 2.08 Å in the crystal)", "series": ["Capture at the levels of F_O–v_Hf in monoclinic HfO₂", "Capture at the (-2/-3) level of F_O in monoclinic HfO₂, alone and with a neighbouring defect", "Capture at the (-2/-3) level of v_Hf in monoclinic HfO₂, alone and with a neighbouring defect"], "method": "Every value is calculated by DFT, and not measured, in our plane-wave PAW DFT code. Each is under its method's name: the screened hybrid HSE06; DD-r²SCAN, which is r²SCAN with a share of 1/ε∞ = 0.22 of unscreened exact exchange; the middle-range hybrid HISS; or plain r²SCAN, whose gap is too narrow. The cell has 144 sites, on r²SCAN's lattice, with one mean-value k-point and smooth cutoffs centred on 510 eV (HSE06 and HISS) and 570 eV (DD-r²SCAN and r²SCAN). Each charge's start came from a search of many sites, shapes and spins in r²SCAN and HSE06, on an earlier build. HSE06 relaxed those starts. To find two states that a downhill path joins, one charge's structure is then given the other charge and relaxed. Each method relaxed both states at those spins, and followed each along the line through the minima, with closed shells kept unpolarised. Lower electronic states were searched for at both minima's structures, and not at the other points. The points take a looser SCF tolerance than the default, which moved a test's energy by under 0.2 meV. Where the carrier leaves its orbital on the defect, the difference of the two curves is extended as a straight line. Levels have Kumagai and Oba's correction (Phys. Rev. B 89, 195205), and count from that method's own band edges. The ions beyond the cell are added, as a second vibration that a point charge displaces, to the relaxation energies, Huang–Rhys factors, light, barriers and cross-sections. Cross-sections follow Alkauskas, Yan and Van de Walle (Phys. Rev. B 90, 075202), on each method's anharmonic curves. All take HSE06's electron–phonon coupling with the bands within 26 meV of the edge, uncorrected for the cell's charge, and a point charge's Sommerfeld factor at HSE06's harmonic mean mass. That analysis is by our own code. There is no spin–orbit coupling, dispersion term, vibrational entropy or narrowing of the gap by vibrations.", "lab_check": {"result": "This kind missed most of the marks that were set before it was compared with measurements. Only its levels passed. The figures are HSE06's, mostly for Si, Ge and GaN, and no gate oxide or silicon nitride was checked.", "levels": "Passed in HSE06 and DD-r²SCAN, and missed in the other two. 55 of 57 were found, and missed by 0.13 eV on average (10% of the gap), and by up to 0.67. DD-r²SCAN's missed by 0.13, HISS's by 0.18 and r²SCAN's by 0.28. Differences within a host missed by 0.14 eV, which is 90% of their mean size, though those over 0.2 eV had the right sign in 93% of pairs. The only three in oxides (Ga₂O₃ and ZnO) were all about 0.4 eV too shallow (34 to 71% of their depth). HSE06's gaps of GaN and AlN are 8% too narrow, and the other hybrids' 5 to 16% too wide. Oxides' gaps may be further off.", "relaxation_energies": "Missed. 20 were too large by 0.17 eV on average (53% of the measured mean), as an offset and not a factor, and the other hybrids' were larger still. In GaN about 0.07 eV of that comes from how the measured ones are defined. Changes within a host were good to 28%, and those over 0.1 eV had the right sign in 96% of pairs. Ten phonon energies were 37% too low, largely as they leave out the ions beyond the cell.", "light": "Missed. All 16 energies were too low, by 0.45 eV on average (17%; DD-r²SCAN's missed by 12% and HISS's by 11%) and by up to 1.3 in ZnO, though changes over 0.2 eV within a host all had the right sign. Ten widths in GaN were within 11% on average, but their order was unreliable.", "cross_sections": "Missed badly. 30 of 44 got a value. The 16 that release under three times their relaxation energy were off by a median factor of 10, and by up to 10⁵. The other 14 were off by a median factor of about 6,000, and by up to 10¹⁰ or more, nearly all too low, as were all 7 at attractive centres.", "barriers": "Missed. The cross-sections' own had a value for only 11, which missed by 0.02 eV on average, or as much as their size. Of the 16 classical barriers on the curves, 8 were under 0.1 eV, and the rest were 0.12 to 2.3 eV. So a high barrier or a small cross-section here doesn't show that the real capture is slow."}, "known_error": "A random sample, of 69 levels of 25 defects, was repeated in HSE06 in a cell about twice as large, at one k-point. In gaps over 2 eV the levels moved by 0.3% of the gap on average, the relaxation energies by 1.5% of their mean and the barriers by 5% of theirs. In narrower gaps those were 1.3%, 7% and 27%, the last mostly in a few cases. Cross-sections typically moved under twofold, but at worst by over 10⁵ (in Ge). By the later, fuller set of those repeats, about one in nine distances between the minima, and one in seven Huang–Rhys factors, moved by 10% or more. Searching 26 crossings in all coordinates changed their barriers by about 20% of their mean, and lowered 5 by over 0.1 eV. In a small cell, VASP's HSE06 repeated 172 sums of the two relaxation energies to 0.3% of their mean in the wider gaps, and to 0.5% in the narrower. In one more it ended in another electronic state, and was 55% higher. A barrier that rests on an extended curve is rough. Searching 61 defects again, with three times the random moves, found a lower state at 7 of their 183 stable charges (4%).", "definitions": "Q is the mass-weighted distance along the straight line from the higher charge's minimum (x = 0) to the lower's (x = 1). A charge's relaxation energy is its energy at the other's structure above its own minimum. Its phonon energy is from the cell's curvature along Q about that minimum, and its Huang–Rhys factor counts the phonons in its relaxation. A barrier on the curves is the least classical energy at which the two states meet, with the carrier at its band's edge. Tunnelling or a crossing off the line can make a real activation energy far lower, and a repulsive centre's field adds to it. Marcus's is (released − λ)²/4λ, for the mean relaxation energy λ, where the two are within twofold. A capture is inverted if it releases more than the final charge's relaxation energy. Light's energies are vertical ones, between the level and that band's edge. They're given where they lie in the gap and both charges keep the carrier on the defect, and don't show that it glows. A width is at half height, for a Gaussian. It takes one vibration along the line for all those in the cell, and so is narrower than they would give wherever soft and stiff ones both take part. A cross-section is for direct capture by many phonons alone, into one final structure, and is the coefficient over √(3kT/m), with the density-of-states mass. It leaves out capture through excited or hydrogen-like states, other vibrations, Auger capture and light, so a real one can be far larger. The carrier is taken to be in its band, though many oxides trap holes by themselves. A host's atom between the sites, with an empty site beside it, has sometimes just swung aside by about 1 Å, with its bonds whole. A small v is a vacancy.", "notes_with_values_in_HSE06_unless_they_name_another_method": ["In this host HSE06 traps a hole with no defect, about 0.11 eV from its band's edge. So a defect binds one only by as much as its level is deeper than that.", "Some of these results are doubtful; see the notes after them."], "band_gap_eV": {"HSE06": 5.72, "DD-r²SCAN": 6.58, "HISS": 6.58, "r²SCAN": 4.59}, "level_above_valence_band_eV": {"HSE06": 1.74, "DD-r²SCAN": 2.25, "HISS": 2.35, "r²SCAN": 0.99}, "distance_between_the_minima_u½Å": {"HSE06": 3.6, "DD-r²SCAN": 3.57, "HISS": 3.55, "r²SCAN": 3.43}, "longest_move_of_an_atom_Å": {"HSE06": 0.23, "DD-r²SCAN": 0.22, "HISS": 0.21, "r²SCAN": 0.22}, "part_of_each_relaxation_energy_from_ions_beyond_the_cell_eV": 0.28, "states": [{"charge": -2, "net_spin_μB": 1, "structure_in_HSE06": "One F lies on a 3-fold site of O, with 2 Hf at 2.06 to 2.16 Å and 2 O at 2.50 to 2.67 Å. A 7-fold site of Hf is empty, 2.10 Å from the F.", "relaxation_is_a_rough_one_from_an_extended_curve_in": "r²SCAN", "relaxation_energy_eV": {"HSE06": 1.28, "DD-r²SCAN": 1.44, "HISS": 1.59, "r²SCAN": 0.89}, "phonon_energy_meV": {"HSE06": 29, "DD-r²SCAN": 29, "HISS": 30, "r²SCAN": 27}, "Huang_Rhys_factor": {"HSE06": 38.0, "DD-r²SCAN": 43.0, "HISS": 47.0, "r²SCAN": 26.0}}, {"charge": -3, "net_spin_μB": 0, "structure_in_HSE06": "One F lies on a 3-fold site of O, with 2 Hf at 2.06 to 2.16 Å and 2 O at 2.49 to 2.67 Å. A 7-fold site of Hf is empty, 2.11 Å from the F.", "relaxation_energy_eV": {"HSE06": 1.65, "DD-r²SCAN": 1.69, "HISS": 1.73, "r²SCAN": 1.49}, "phonon_energy_meV": {"HSE06": 30, "DD-r²SCAN": 31, "HISS": 32, "r²SCAN": 29}, "Huang_Rhys_factor": {"HSE06": 49.0, "DD-r²SCAN": 49.0, "HISS": 49.0, "r²SCAN": 45.0}}], "electron_capture": {"reaction": "F_O–v_Hf(-2) + e⁻ → F_O–v_Hf(-3)", "centre": "repulsive", "energy_released_eV": {"HSE06": 3.98, "DD-r²SCAN": 4.33, "HISS": 4.23, "r²SCAN": 3.6}, "Marcus's_barrier_eV": {"HSE06": 1.08, "DD-r²SCAN": 1.22, "HISS": 0.99, "r²SCAN": 1.22}, "emitted_light_eV": {"HSE06": 2.32, "DD-r²SCAN": 2.64, "HISS": 2.49, "r²SCAN": 2.11}, "its_width_at_0_K_eV": {"HSE06": 0.6, "DD-r²SCAN": 0.61, "HISS": 0.61, "r²SCAN": 0.59}, "absorbed_light_that_frees_the_carrier_eV": {"HSE06": 5.26, "DD-r²SCAN": 5.77, "HISS": 5.82}, "direct_multiphonon_cross_section_at_300_K_cm²": {"HSE06": "under 1e-24", "DD-r²SCAN": "under 1e-24", "HISS": "under 1e-24", "r²SCAN": "under 1e-24"}, "in_HSE06": {"coupling_eV_per_u½Å": 0.011, "coupling_taken_at": "F_O–v_Hf(-2)", "Sommerfeld_factor_at_300_K": 0.00016}}, "hole_capture": {"reaction": "F_O–v_Hf(-3) + h⁺ → F_O–v_Hf(-2)", "centre": "attractive", "energy_released_eV": {"HSE06": 1.74, "DD-r²SCAN": 2.25, "HISS": 2.35, "r²SCAN": 0.99}, "barrier_rests_on_an_extended_curve_in": "HSE06, DD-r²SCAN, HISS and r²SCAN", "barrier_on_the_curves_eV": {"HSE06": 0.03, "DD-r²SCAN": "0.1 to 0.2, by where the extension begins", "r²SCAN": 0.0}, "Marcus's_barrier_eV": {"HSE06": 0.01, "DD-r²SCAN": 0.08, "HISS": 0.07, "r²SCAN": 0.01}, "emitted_light_eV": {"HSE06": 0.46, "DD-r²SCAN": 0.81, "HISS": 0.76}, "its_width_at_0_K_eV": {"HISS": 0.55}, "absorbed_light_that_frees_the_carrier_eV": {"HSE06": 3.39, "DD-r²SCAN": 3.94, "HISS": 4.08, "r²SCAN": 2.48}, "doubts_on_the_cross_section": "With the coupling at F_O–v_Hf(-3) instead, HSE06 gives 8.3e-18 cm², though that coupling may be another orbital's. A value over 1.4e-14 cm² passes what s-wave scattering allows at 300 K, so it only shows that the capture is very fast.", "direct_multiphonon_cross_section_at_300_K_cm²": {"HSE06": 9.7e-13, "HISS": 8.6e-14, "r²SCAN": 2.1e-12}, "its_range_among_the_hybrids_in_decades": 1.1, "in_HSE06": {"coupling_eV_per_u½Å": 0.03, "coupling_taken_at": "F_O–v_Hf(-2)", "Sommerfeld_factor_at_300_K": 45.0, "coefficient_at_300_K_cm³_per_s": 6.4e-06, "cross_section_cm²": {"150 K": 1.6e-12, "450 K": 7e-13}, "its_activation_energy_near_300_K_eV": -0.02}}, "agreement_between_methods": {"the_level_lies": {"in the gap's lower half": "HSE06, DD-r²SCAN, HISS and r²SCAN"}, "the_lower_barrier_on_the_curves_is": {"the hole's": "HSE06, HISS and r²SCAN"}, "the_electron's_capture_is": {"inverted": "HSE06, DD-r²SCAN, HISS and r²SCAN"}, "the_hole's_capture_is": {"inverted": "HSE06, DD-r²SCAN, HISS and r²SCAN"}, "range_of_λ_among_the_hybrids_as_percent_of_its_mean": 12}, "atoms_in_HSE06": {"orbital_that_takes_the_carrier": "By Löwdin's projections at x = 0.5 and one k-point, which can make like atoms differ, it has 66% on O1 (mostly p) and 16% on O9 (mostly p), and 4% on the half of the atoms that is furthest from the defect.", "bonds_and_near_distances_that_change_most_Å_from_-2_to_-3": ["O1–O9 2.21 → 2.52", "O4–O1 3.506 → 3.309", "O13–Hf4 2.147 → 2.316", "Hf3–O10 2.130 → 2.279", "Hf4–O1 2.056 → 1.916", "O3–O1 3.359 → 3.220", "Hf3–O1 2.099 → 1.968", "Hf3–O12 2.319 → 2.434", "O1–O6 4.523 → 4.419", "Hf5–O9 2.176 → 2.076"], "shortest_distances_between_a_vacancy's_neighbours_Å": ["O–F 2.67 → 2.67 (2.53 in the perfect crystal)", "O–O 2.73 → 2.74 (2.53 in the perfect crystal)", "O–O 2.81 → 2.80 (2.57 in the perfect crystal)", "O–O 2.80 → 2.81 (2.57 in the perfect crystal)", "O–O 2.86 → 2.88 (2.65 in the perfect crystal)", "O–F 2.85 → 2.93 (2.83 in the perfect crystal)"], "columns": "atom | place at x = 0, in Å from the defect's middle | move to x = 1, in Å | moments at x = 0 and 1, in μB | Bader charges likewise", "nearest_atoms": ["F1 | 0.60 0.79 -0.35 | 0.00 0.01 0.00 | 0.00 0.00 | -0.78 -0.78", "Hf1 | 2.35 1.85 -0.07 | 0.01 -0.01 -0.01 | 0.00 0.00 | 2.78 2.77", "Hf2 | -0.21 1.36 -2.27 | 0.00 0.00 0.00 | 0.00 0.00 | 2.78 2.78", "O1 | 1.46 -1.76 0.58 | -0.20 -0.12 0.04 | 0.75 0.00 | -0.83 -1.27", "O2 | 0.14 -0.10 2.42 | 0.01 0.03 0.01 | 0.01 0.00 | -1.28 -1.29", "O3 | -1.32 -2.37 -1.20 | -0.01 -0.01 -0.01 | 0.00 0.00 | -1.34 -1.34", "O4 | -1.81 -2.47 1.62 | -0.02 -0.01 0.01 | 0.00 0.00 | -1.34 -1.34", "O5 | -1.81 0.38 -1.42 | -0.01 0.00 0.00 | 0.00 0.00 | -1.35 -1.36", "O6 | -2.37 0.46 1.49 | -0.01 0.00 0.00 | 0.00 0.00 | -1.36 -1.36", "O7 | 1.55 2.46 -1.95 | 0.00 0.00 0.00 | 0.00 0.00 | -1.37 -1.37", "O8 | 1.13 3.31 0.64 | 0.00 0.00 0.00 | 0.00 0.00 | -1.36 -1.37", "Hf3 | 1.75 -1.14 2.57 | -0.04 -0.07 -0.15 | 0.01 0.00 | 2.74 2.73", "Hf4 | 2.34 -3.47 -0.16 | -0.06 0.12 0.08 | 0.01 0.00 | 2.75 2.71", "O9 | 3.38 -2.33 1.51 | 0.18 -0.02 0.04 | 0.18 0.00 | -1.32 -1.42", "O10 | 2.53 0.27 3.96 | 0.01 -0.01 -0.01 | 0.00 0.00 | -1.41 -1.42", "O11 | -0.33 0.77 4.93 | -0.01 0.01 0.01 | 0.00 0.00 | -1.36 -1.36", "O12 | 2.99 -2.26 4.17 | 0.01 -0.02 0.00 | 0.00 0.00 | -1.42 -1.42", "O13 | 3.40 -4.95 -1.30 | 0.02 -0.01 0.00 | 0.00 0.00 | -1.41 -1.42", "Hf5 | 4.06 -3.80 2.96 | 0.01 0.02 0.00 | 0.01 0.00 | 2.77 2.76"]}, "curves_in_HSE06": {"columns": "x | Q in u½Å | the cell's energy in eV above its own minimum, of F_O–v_Hf(-2) | of F_O–v_Hf(-3). Brackets mark a point that the curve leaves out, as one charge's electrons are changing their state there or before it, and a dash one that wasn't obtained.", "points": ["-1.37 | -4.91 | 2.606 | (7.451)", "-1.01 | -3.65 | 1.408 | 5.480", "-0.67 | -2.43 | 0.609 | 3.814", "-0.34 | -1.22 | 0.150 | 2.449", "0.00 | 0.00 | 0.000 | 1.370", "0.25 | 0.90 | 0.077 | 0.773", "0.50 | 1.80 | 0.299 | 0.344", "0.75 | 2.70 | 0.638 | 0.086", "1.00 | 3.60 | (0.995) | 0.000", "1.32 | 4.74 | (1.296) | 0.141", "1.66 | 5.96 | – | 0.600", "2.01 | 7.21 | – | 1.398", "2.37 | 8.54 | – | 2.595"]}, "host_crystal": {"primitive_cell_Å": ["5.1136 0.0000 -0.0068", "0.0000 5.1816 0.0000", "-0.8647 0.0000 5.2237"], "supercell_matrix": [[-1, 2, -1], [1, 2, 1], [2, -1, -1]], "nearest_image_Å": 12.4, "means_over_directions_in_r²SCAN": {"optical_permittivity": 4.55, "static_permittivity": 17.6, "mean_longitudinal_optical_phonon_meV": 83}, "masses_of_one_band_and_valley_in_HSE06": {"electron": {"density_of_states": 1.6, "harmonic_mean": 1.3}, "hole": {"density_of_states": 3.1, "harmonic_mean": 2.7}}}, "notes_on_the_results": {"notes_with_values_in_HSE06_unless_they_name_another_method": ["F_O–v_Hf(-2) is never the lowest charge (a negative U), by at least 0.10 eV: -1 and -3 are equal at 1.84 eV from the valence band's edge.", "In HSE06 and DD-r²SCAN the carrier changes its orbital on the defect between the minima. The curves keep to one orbital, so barriers beyond that change are less sure.", "In DD-r²SCAN the range of the hole's barrier includes an extension from a point at which two orbitals seem to mix, which tends to be too high."]}, "run_times": ["HSE06 relaxation and search for lower electronic states in our DFT code, 3 runs (143 atoms): 34 to 35 s each on one H100.", "HSE06 in our DFT code: both charges' relaxations, the points of both curves, and the searches for lower electronic states (143 atoms): 219 s on one H100.", "HSE06 relaxation of the perfect supercell, and band edges in the primitive cell, in our DFT code (144 atoms): 19 s on one H200.", "HSE06 electron–phonon couplings with the band edges in our DFT code (143 atoms): 178 s on one H100.", "DD-r²SCAN in our DFT code: both charges' relaxations, the points of both curves, and the searches for lower electronic states (143 atoms): 350 s on one H100.", "DD-r²SCAN relaxation of the perfect supercell, and band edges in the primitive cell, in our DFT code (144 atoms): 26 s on one H200.", "HISS in our DFT code: both charges' relaxations, the points of both curves, and the searches for lower electronic states (143 atoms): 315 s on one H100.", "HISS relaxation of the perfect supercell, and band edges in the primitive cell, in our DFT code (144 atoms): 49 s on one H200.", "r²SCAN in our DFT code: both charges' relaxations, the points of both curves, and the searches for lower electronic states (143 atoms): 1,163 s on 32 vCPUs (Intel Xeon 6975P-C).", "r²SCAN relaxation of the perfect supercell, and band edges in the primitive cell, in our DFT code (144 atoms): 21 s on 32 vCPUs (AMD EPYC)."]}